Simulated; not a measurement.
{"formula": "La10MgTi7O30", "space_group": "P3", "property": "effective masses", "method": {"name": "r²SCAN without spin–orbit coupling or phonons, as the bare bands' conductivity masses, averaged over each edge's carriers at 300 K", "program": "The DFT code and BoltzTraP2 26.3.1"}, "notes": ["A carrier's mass is the harmonic mean over directions.", "The distance to the next band is the least at one k-point, among the states within 0.1 eV of the edge.", "Values are capped at 50 mₑ. A heavier mass is only rough, and the interpolation's noise can make it far too light.", "The remaining notes are on the crystal's structure and ground state.", "The gap in r²SCAN is typically 20 to 30% too narrow, by our tests."], "caution": "Some of these results are doubtful; see the notes after them.", "values": {"electron_mass_mₑ": 3.5, "electron_masses_by_direction_mₑ": {"in the ab plane": 2.4, "along c": "over 50"}, "electron_density_of_states_mass_mₑ": 8.5, "effective_density_of_conduction_states_at_300_K_per_cm3": 6.3e+20, "conduction_bottom_at": "Γ", "distance_to_the_next_conduction_band_eV": 0.0, "hole_mass_mₑ": 4.2, "hole_masses_by_direction_mₑ": {"in the ab plane": 2.8, "along c": "over 50"}, "hole_density_of_states_mass_mₑ": 6.6, "effective_density_of_valence_states_at_300_K_per_cm3": 4.3e+20, "valence_top_at": "M", "distance_to_the_next_valence_band_eV": 0.02}, "structure": {"cell": {"a": 5.571, "c": 22.079}, "sites": [["La", "1a", 0, 0, 0], ["La", "1a", 0, 0, 0.1788], ["La", "1a", 0, 0, 0.4845], ["La", "1a", 0, 0, 0.6727], ["La", "1b", "1/3", "2/3", 0.0781], ["La", "1b", "1/3", "2/3", 0.3892], ["La", "1b", "1/3", "2/3", 0.5634], ["La", "1b", "1/3", "2/3", 0.8919], ["La", "1c", "2/3", "1/3", 0.2877], ["La", "1c", "2/3", "1/3", 0.7829], ["Mg", "1a", 0, 0, 0.3332], ["Ti", "1a", 0, 0, 0.8358], ["Ti", "1b", "1/3", "2/3", 0.234], ["Ti", "1b", "1/3", "2/3", 0.7298], ["Ti", "1c", "2/3", "1/3", 0.1246], ["Ti", "1c", "2/3", "1/3", 0.4386], ["Ti", "1c", "2/3", "1/3", 0.622], ["Ti", "1c", "2/3", "1/3", 0.9438], ["O", "3d", 0.0046, 0.5688, 0.9787], ["O", "3d", 0.0072, 0.4306, 0.4802], ["O", "3d", 0.1063, 0.3413, 0.2794], ["O", "3d", 0.1084, 0.7747, 0.7837], ["O", "3d", 0.3278, 0.095, 0.0852], ["O", "3d", 0.3292, 0.2307, 0.5876], ["O", "3d", 0.3346, 0.1097, 0.8808], ["O", "3d", 0.3456, 0.2387, 0.3835], ["O", "3d", 0.4374, 0.4387, 0.1801], ["O", "3d", 0.4438, 0.0019, 0.6864]], "relaxed_in": "r²SCAN", "starting_structure": "a calculated one from the Materials Project"}, "ground_state": {"method": "r²SCAN", "program": "dft", "energy_above_hull_meV_per_atom": 16, "magnetic_order": "none"}, "notes_on_the_results": {"notes": ["Electrons, whose edge lies at Γ: 2.36 mₑ in the ab plane and over 24000 along c, with a harmonic mean of 3.54. Their density-of-states mass, with all bands and valleys, is 8.53 mₑ. At the edge's own wavevector, the next band lies 0.01 eV higher. Among the states within 0.1 eV of the edge, that vertical distance falls to zero.", "Holes, whose edge lies at M: 2.78 mₑ in the ab plane and 2300 along c, with a harmonic mean of 4.17. Their density-of-states mass, with all bands and valleys, is 6.61 mₑ. At the edge's own wavevector, the next band lies 0.17 eV lower. Among the states within 0.1 eV of the edge, that vertical distance falls to about 0.02 eV."], "on_the_method": {"known_error": "We have no test on bands as narrow as its electrons' and holes', whose masses depend strongly on the functional, and whose real carriers often hop as small polarons."}}, "run_times": {"this_property": ["r²SCAN single point with band energies, 5 runs (48 atoms, 16 k-points): from 47 s (bands at 24 k-points) to 7.5 min (bands at 320 k-points) on 16 vCPUs (Intel Xeon), summing to 21 min.", "r²SCAN single point with band energies (48 atoms, 16 k-points, bands at 1 k-point): 32 s on 4 vCPUs (Intel Xeon).", "BoltzTraP2, band interpolation and Boltzmann transport (48 atoms, 9 bands, 412 irreducible k-points): 5 s on 4 vCPUs (Intel Xeon).", "Together these used 5.7 vCPU-hours."]}}